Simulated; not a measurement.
{"formula": "HfPo2", "space_group": "P-3m1", "property": "relaxed structure and formation energy", "method": {"name": "r²SCAN+rVV10", "program": "our DFT code", "known_error": "On layered crystals in our tests, it missed measured formation enthalpies by 0.08 eV per atom and volumes by 1.9% on average."}, "notes": ["A learned potential took the relaxation's first steps, and DFT finished it. No distortion of lower symmetry was looked for, except any that an order of spins or orbitals brings, so the crystal may be unstable against one.", "The values with spin–orbit coupling rest on a further run, with no atom moved. All the others leave it out. In our tests on six compounds, our DFT code and VASP differed by 0.01 eV per atom on average in the coupling's effect on the formation energy.", "The hull is built from a list of measured and predicted phases of these elements, in the same method. Most of those were relaxed by a learned potential and then loosely by DFT, which in a few left the potential's cell as it was.", "In our tests the cohesive energies of 22 transition metals missed by 0.4 eV per atom on average, and a compound carries its elements' errors in proportion.", "Without spin–orbit coupling, which lowers free atoms of Tl, Pb, Bi and Po, the cohesive energy is too high.", "The density takes Po's mass number as 209.", "The states at the Fermi level are averaged over about 0.1 eV.", "Rough estimates, from structures that learned potentials relaxed, put some other structures of this formula higher, and DFT didn't calculate them.", "Nearly all the compounds of Po from which the hull is built are copies of like elements' compounds, so a missing competing phase is likelier than usual.", "Polonium has no stable isotope, so this crystal is radioactive."], "structure": {"cell": {"a": 4.045, "c": 7.011}, "sites": [["Hf", "1a", 0, 0, 0], ["Po", "2d", "1/3", "2/3", 0.2622]], "relaxed_in": "r²SCAN+rVV10", "before_relaxation": {"source": "a guess, made by putting other elements into another crystal's structure, with its cell estimated from like compounds, by learned potentials and a fit to DFT's volumes", "space_group": "P-3m1", "cell": {"a": 4.126, "c": 7.072}, "sites": [["Hf", "1a", 0, 0, 0], ["Po", "2d", "1/3", "2/3", 0.2557]]}}, "values": {"formation_energy_eV_per_atom": -0.645, "energy_above_hull_meV_per_atom": 0, "cohesive_energy_eV_per_atom": 4.5, "band_gap_eV": 0.0, "states_at_fermi_level_per_eV_per_atom": 0.27, "unenhanced_sommerfeld_coefficient_mJ_per_K2_per_mol_of_atoms": 0.64, "density_g_per_cm3": 9.97, "volume_Å3_per_atom": 33.11, "magnetic_order": "none", "formation_energy_with_spin_orbit_eV_per_atom": -0.55, "band_gap_with_spin_orbit_eV": 0.0, "states_at_fermi_level_with_spin_orbit_per_eV_per_atom": 0.41, "dimensions_of_bonding": 2, "is_polar": false, "nearest_neighbours_Å": {"Hf–Po": 2.97}, "neighbours": {"Hf": "6 Po at 2.97 Å [octahedron, angles 86 to 94°]", "Po": "3 Hf at 2.97 Å"}, "lowest_mixture_of_other_formulas": [{"formula": "Hf5Po8", "space_group": "C2/m", "share_of_atoms": 0.619, "formation_energy_eV_per_atom": -0.559, "structure_is_by_analogy": true}, {"formula": "HfPo3", "space_group": "P2_1/m", "share_of_atoms": 0.381, "formation_energy_eV_per_atom": -0.453, "structure_is_by_analogy": true}], "energy_above_that_mixture_meV_per_atom": -126}, "notes_on_the_results": {"notes": ["The strongest bonds, judged by their lengths, form layers, and the shortest contact between those is Po–Po at 4.07 Å.", "The formation energy is relative to hcp Hf and simple cubic Po.", "The relaxed crystal is itself among the listed phases, one built by analogy with a form of HfTe₂.", "No lower state came from starting with parallel spins.", "It has no gap, as the valence and conduction bands overlap, by at least 0.62 eV.", "With spin–orbit coupling it has no gap, as the valence and conduction bands overlap by at least 1.06 eV. Without it there is none, as they overlap by at least 0.62 eV. The two overlaps come from different k-points, so a change in them needn't all be the coupling's."]}, "run_times": {"relaxation_and_ground_state": ["The learned potential PET-MAD, first guess at the structure, which DFT may not use (3 atoms): 12 s on 4 vCPUs (AMD EPYC).", "Our DFT code, r²SCAN+rVV10 single point, 4 runs (3 atoms): from 10 s (375 k-points, light settings) to 25 s (375 k-points, spin-polarised, light settings) on 4 vCPUs (Intel Xeon), summing to 67 s.", "Our DFT code, r²SCAN+rVV10 relaxation (3 atoms, 450 k-points, 20 steps): 3.9 min on 4 vCPUs (Intel Xeon).", "Our DFT code, r²SCAN+rVV10 relaxation (3 atoms, 2,890 k-points, 10 steps): 1.9 min on 16 vCPUs (Intel Xeon).", "Our DFT code, r²SCAN+rVV10 single point with band energies, 2 runs (3 atoms, 576 k-points): 13 s (bands at 26 k-points) and 27 s (bands at 274 k-points) on 4 vCPUs (Intel Xeon).", "Our DFT code, r²SCAN+rVV10 single point with band energies (3 atoms, 576 k-points, bands at 915 k-points): 33 s on 16 vCPUs (Intel Xeon).", "Our DFT code, r²SCAN+rVV10 single point with density of states (3 atoms, 1,536 k-points): 28 s on 4 vCPUs (Intel Xeon).", "Our DFT code, r²SCAN+rVV10+SOC single point with density of states (3 atoms, 1,536 k-points): 1.8 min on 16 vCPUs (Intel Xeon).", "Our DFT code, r²SCAN+rVV10+SOC single point with band energies (3 atoms, 1,536 k-points, bands at 8 k-points): 64 s on 16 vCPUs (Intel Xeon).", "Together these used 1.9 vCPU-hours."]}}